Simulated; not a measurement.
{"formula": "Zn8TeSe7", "space_group": "F-43m", "property": "point defect", "of": {"defect": "N on Se's site", "site": ["Se", "24g", 0.5005, 0.25, 0.25]}, "method": {"name": "r²SCAN supercell at one k-point, searched from several starting structures in PBEsol, corrected for its size, and set against HSE06's band edges, with the energies of the states that are stable or nearly so from a larger supercell of 128 atoms", "program": "VASP 6.6.1, with our DFT code for the band edges and the permittivity, and pydefect 0.10.1 for the correction", "known_error": "Twenty-four acceptors' levels were 0.26 eV from measured ones on average, and mostly too deep; formation energies were 0.5 eV off for Schottky and Frenkel pairs, nearly all in halides, and a like calculation of neutral oxygen vacancies was 0.8 eV off; those tests had no larger supercell, with which 21 acceptors' error fell from 0.22 to 0.16 eV."}, "notes": ["N₂ is taken as no richer than at 1000 K and 1 bar, and all else is at 0 K.", "Only the nearest neighbours are listed, so longer bonds may be left out. An element's sites are numbered in the order in which the structure lists them.", "The remaining notes are on the crystal's structure and ground state.", "The gap in r²SCAN is typically 20 to 30% too narrow, by our tests.", "With spin–orbit coupling a gap in r²SCAN is usually too narrow, so it needn't be nearer the real one than the gap without."], "values": {"host_band_gap_eV": 2.12, "stable_charges": [0, -1], "transition_levels": [{"charges": "0/-1", "above_valence_band_eV": 0.1, "below_conduction_band_eV": 2.02, "kind": "shallow acceptor"}], "formation_energy_with_fermi_level_at_valence_band_top_eV": {"+1": 3.33, "0": 2.66, "-1": 2.76}, "formation_energy_with_fermi_level_in_mid_gap_eV": 1.69, "growth_for_these_energies": {"favours_the_defect": "most", "chemical_potentials_from_elements_at_0_K_eV": {"N": -1.03, "Se": -1.7}, "in_equilibrium_with": ["the phases into which the crystal would decompose, in its place", "N₂ gas at 1000 K and 1 bar", "elemental Zn", "solid ZnTe from the Materials Project"]}}, "structure": {"cell": {"a": 11.449}, "sites": [["Zn", "16e", 0.1299, 0.1299, 0.1299], ["Zn", "16e", 0.6247, 0.6247, 0.6247], ["Te", "4a", 0, 0, 0], ["Se", "4b", 0.5, 0.5, 0.5], ["Se", "24g", 0.5005, 0.25, 0.25]], "relaxed_in": "r²SCAN", "starting_structure": "an ordered model of a disordered alloy, made by putting other elements into a structure from the Materials Project or the Crystallography Open Database and relaxing it with the learned potential PET-OMat"}, "ground_state": {"method": "r²SCAN", "program": "our DFT code", "energy_above_hull_meV_per_atom": 13, "magnetic_order": "none"}, "notes_on_the_results": {"notes": ["Charges from +1 to −1 were calculated, in a supercell of 64 atoms whose images lie 11.4 Å apart. There, at one mean-value k-point, away from Γ, VASP relaxed 21 defect structures with PBEsol, and then, with r²SCAN, the best at each charge that the defect held. A relaxation stops, often at its first step in the second functional, once it is predicted to gain under 4 meV more in the first or 8 meV in the second, and that gain is counted. One that runs out of steps may have up to 50 meV left. The size correction (after Kumagai and Oba) uses a static permittivity of 9.7. Each of two sites of Se had its own search through the charges. The numbers here are for the site Se2, on which the defect costs least in r²SCAN, to within 0.05 eV, at a charge of −1.", "Aligned by the mean electrostatic potential, HSE06's valence-band top lies 0.31 eV below r²SCAN's, and its conduction-band bottom 0.21 eV above r²SCAN's, whose gap is 1.60 eV with the supercell's settings. These values leave out spin–orbit coupling, which narrows the ground state's gap by 0.16 eV. Unless it is said below, a deep level stays put while those edges move, so its depth changes by that edge's shift.", "With r²SCAN, VASP also relaxed the states that are stable or nearly so in a larger supercell, of 128 atoms whose images lie 16.2 Å apart, and corrected them likewise. That changed their energies by −0.06 eV at −1. The results include those changes, while the structures and any other state's energy are the first cell's. Counting from the valence-band top, the first cell alone gave (0/−1) shallow, about 0.1 eV from the valence-band top by a hydrogen-like model.", "The level (0/−1) is shallow: no deeper state of its hole was found by a search that began in PBEsol, and a hydrogen-like model with a calculated band mass of 0.7 free-electron masses binds it by roughly 0.1 eV. No positive state was found to be stable in the gap (though the crossing (+1/−1) lies only 0.29 eV inside the valence band).", "At a charge of −1, it has 4 Zn at 1.98 Å, where Se had 4 Zn at 2.45 to 2.48 Å.", "At a charge of +1 it or the atoms near it can rearrange, but the best such structure that was found misses being stable by 0.67 eV where it comes nearest: it has 3 Zn at 1.99 to 2.04 Å and 1 Se at 2.02 Å, where Se had 4 Zn at 2.45 to 2.48 Å, and lies 1.2 Å off the site, and one Se atom has moved 1.0 Å towards the defect's site.", "These energies put the crystal 13 meV per atom above its competing phases of other formulas, which is within the functional's error, so it is taken as level with them, which narrows the chemical potentials' range or fixes them.", "The levels on the other site are only for information, and are from r²SCAN's energies in the first supercell, counted from HSE06's valence-band top. On Se1 it costs 0.08 eV more in mid-gap, and has (0/−1) shallow, about 0.1 eV from the valence-band top by a hydrogen-like model."]}, "run_times": {"this_property": ["Our DFT code, r²SCAN single point (16 atoms, 3×3×3 k-mesh): 9 s on 4 vCPUs (Intel Xeon 6975P-C).", "Our DFT code, HSE06 single point with band energies (16 atoms, 3×3×3 k-mesh, bands at 1 k-point): 46 s on 16 vCPUs (AMD EPYC).", "Our DFT code, r²SCAN single point with band energies (16 atoms, 4×4×4 k-mesh, bands at 4 k-points): 11 s on 4 vCPUs (AMD EPYC).", "Our DFT code, r²SCAN DFPT Γ-point phonons, permittivity and Born charges with their ground state (16 atoms, 4×4×4 k-mesh, 4×4×4 k-mesh for the density and further k-points of its own for the field's response): 81 s on 16 vCPUs (AMD EPYC).", "pydefect, finite-size charge corrections, 19 runs: 2 to 5 s each on 4 vCPUs, summing to 45 s.", "Its runs, timed or not, include those on the perfect crystal, and any on an element, but not those behind its hull of competing phases."]}}